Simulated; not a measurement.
{"formula": "CaSiO3", "space_group": "P-1", "property": "band gap under pressure", "method": {"name": "r²SCAN, from cells of slightly less and more volume with the shape and atoms relaxed, at 0 K", "program": "dft", "known_error": "In our tests of r²SCAN on nine mostly stiff crystals without moments, the gap's dE/d ln V was on average 1.0 eV from the measured one and its dE/dP 7 meV per GPa, though a soft crystal's error per GPa can be many times that."}, "notes": ["The remaining notes are on the crystal's structure and ground state.", "The gap in r²SCAN is typically 20 to 30% too narrow, by our tests."], "structure": {"cell": {"a": 7.075, "b": 7.319, "c": 7.926, "alpha": 103.42, "beta": 95.33, "gamma": 90.06}, "sites": [["Ca", "2i", 0.029, 0.2509, 0.0054], ["Ca", "2i", 0.2601, 0.9235, 0.6994], ["Ca", "2i", 0.2633, 0.4295, 0.7041], ["Si", "2i", 0.2302, 0.5461, 0.3152], ["Si", "2i", 0.2307, 0.112, 0.315], ["Si", "2i", 0.4434, 0.7764, 0.1032], ["O", "2i", 0.0346, 0.5634, 0.1983], ["O", "2i", 0.0357, 0.036, 0.1963], ["O", "2i", 0.2346, 0.1269, 0.5184], ["O", "2i", 0.2358, 0.6326, 0.5199], ["O", "2i", 0.2724, 0.3207, 0.2798], ["O", "2i", 0.2998, 0.7312, 0.9289], ["O", "2i", 0.3299, 0.2265, 0.902], ["O", "2i", 0.4063, 0.6292, 0.2296], ["O", "2i", 0.4074, 0.9877, 0.2276]], "relaxed_in": "r²SCAN", "starting_structure": "a measured one from the Crystallography Open Database"}, "values": {"gap_slope_with_pressure_meV_per_GPa": 38.3, "gap_slope_with_log_volume_eV": -3.88, "least_direct_gap_slope_with_log_volume_eV": -4.68, "hydrostatic_bulk_modulus_GPa": 102}, "measured": ["Measured on CaSiO3 (cubic perovskite, Pm-3m): bulk modulus 236 GPa (300 K, isothermal, third-order Birch-Murnaghan fit, P-V equation of state).", "Measured on CaSiO3 (cubic perovskite, Pm-3m): bulk modulus 232 GPa (extrapolated to zero pressure, with K' = 4.8, multiple-anvil P-V-T).", "Measured on CaSiO3 (perovskite, Pm-3m): bulk modulus 232 GPa (X-ray diffraction compression)."], "ground_state": {"method": "r²SCAN", "program": "dft", "energy_above_hull_meV_per_atom": 0, "band_gap_eV": 5.57, "magnetic_order": "none"}, "notes_on_the_results": {"notes": ["With 2% less and more volume (steps of 0.02 in ln V), and the shape and atoms relaxed, the pressure changes by +2.13 and −1.93 GPa, which is a bulk modulus of 102 GPa. Each 1% of volume changes a by 0.35%, b by 0.26% and c by 0.41%, and the angles too.", "The r²SCAN gap changes by +78 meV when squeezed and by −78 meV when stretched, so dE/d ln V is −3.88 eV and dE/dP is 38.3 meV per GPa.", "The least direct gap changes by +94 meV when squeezed and by −93 meV when stretched, so its dE/d ln V is −4.68 eV and its dE/dP is 46.1 meV per GPa."]}, "run_times": {"this_property": ["r²SCAN relaxation in a fixed cell, 9 runs (30 atoms, 96 k-points): from 47 s (5 steps) to 2.7 min (6 steps) on 16 vCPUs, summing to 15 min.", "r²SCAN single point with band energies, 3 runs (30 atoms, 24 k-points): from 8 s to 12 s (both of those: bands at 49 k-points) on 16 vCPUs (AMD EPYC), summing to 31 s.", "Together these used 4.1 vCPU-hours."]}}